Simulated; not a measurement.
{"title": "Co-reactant's ligand exchange, on α-cristobalite SiO₂(101) with 4.9 single silanols per nm²: first MnCp₂ binds at O–H and loses Cp as CpH; and in this step HCOOH replaces the grafted group's Cp with O₂CH, releasing CpH", "sort": "co-reactant's ligand exchange", "process": "Steps of this sort occur in a co-reactant's half-cycle of atomic layer deposition. These molecules and this surface are one of many combinations that were calculated for comparison, and need not be a working process.", "equation": "O–Mn(C₅H₅)* + HCOOH → O–Mn(O₂CH)* + CpH", "notation": "A star marks what is bound to the surface. The atoms before a grafted atom count the surface's hydrogens that its ligands have taken, and it may be bonded to more. Cp is cyclopentadienyl.", "surface": "α-cristobalite SiO₂(101) with 4.9 single silanols per nm², carrying the product of O–H* + MnCp₂ → O–Mn(C₅H₅)* + CpH. As first prepared, its Mn atom was bonded to one O and one OH of the face's own", "molecules": ["MnCp₂, bis(cyclopentadienyl)manganese", "HCOOH, formic acid", "CpH, cyclopentadiene"], "series": [{"series": "on α-cristobalite SiO₂(101) with 4.9 single silanols per nm²: first M(C₅H₅)₂ binds at O–H and loses Cp as CpH; and in this step HCOOH replaces the grafted group's Cp with O₂CH, releasing CpH", "what_changes": "the central atom M", "here": "Mn"}, {"series": "on α-cristobalite SiO₂(101) with 4.9 single silanols per nm²: first MnL₂ binds at O–H and loses L as HL; and in this step HCOOH replaces the grafted group's L with O₂CH, releasing HL", "what_changes": "the ligand L", "here": "Cp"}, {"series": "on α-cristobalite SiO₂(101) with 4.9 single silanols per nm²: first MnCp₂ binds at O–H and loses Cp as CpH; and in this step HY replaces the grafted group's Cp with Y, releasing CpH", "what_changes": "the molecule HY", "here": "HCOOH"}], "method": {"slab": "The slab was cut from the bulk crystal, with two sheets of tetrahedra. Its lowest layers are held at the bulk's places, and their cut bonds are capped with H. Its top was annealed with the learned potential PET-MAD-S 1.6, and r²SCAN+rVV10 then chose among several forms. The cell has r²SCAN+rVV10's own lattice constants. For this record DFT relaxed all but the 40 held atoms of the slab's 122 (MnSi₃₂C₅H₂₀O₆₄), in a periodic cell of 12.86 by 12.86 Å at 99° (1.63 nm²) that is 25 Å high.", "dft": "Plane-wave PAW DFT in our DFT code, with a cutoff of 540 eV (around which the plane waves fade out), the Γ point alone, Gaussian smearing of 0.01 eV and a dipole correction. Each gas is one molecule in a box, at the same cutoff. Structures were converged on r²SCAN+rVV10's own forces, to 0.03 eV/Å unless a doubt says otherwise, by our optimiser, in which a learned potential only chooses the next point. Each energy is then a single point with a search for lower electronic states, magnetic ones included. The values in HSE06-D3(BJ), rev-vdW-DF2, RPBE and ωB97M-V are such single points on r²SCAN+rVV10's structures, and not those methods' own minima or saddles. RPBE has no dispersion term, so can put a state that dispersion binds, as it does a large adsorbed molecule, far too high.", "search": "Paths were searched with the potential PET-MAD (PET-MAD-S 1.6, learned from r²SCAN without spin), with D3(BJ) added. From 4 choices of reacting atoms it relaxed 315 poses with the bonds half made, tried to climb from 33 of them to saddles, and drove the bonds from 30 other starts, and found 48 paths, repeats included. The choices were of these sorts: at the grafted Mn, with the molecule's hydrogen going straight to the C₅H₅; at the grafted Mn, with the acid's other oxygen binding. A second learned potential made 152 further searches for saddles and relaxed 200 poses of the adsorbed gas. The path that is given began as the second potential's proposal. 7 of the lowest paths were then tried in DFT. The record gives one that runs downhill from the gas if there is one, and otherwise the lowest, preferring those without side reactions. Each saddle has a negative curvature in DFT, and was followed down on both sides. A lower path, or another reaction altogether, may exist. Any barrier between the gas and the path's start wasn't searched for in DFT.", "zero_point_terms": "They are harmonic, from the vibrations of 16 atoms at and around the reacting bonds, with all the others held. Each is for r²SCAN+rVV10's own states, and needn't suit a method whose value is between others.", "warnings": "The optimiser's points go through the program's interface for dynamics, which can warn of a trajectory's energy whenever the search jumps to an unrelated structure. A real change of electronic state at a given structure shows against its single point, and is then listed as a doubt."}, "known_errors": ["This sort of step missed our check against measurements. Against 4 measured apparent activation energies, of silanes with silica's OH and of water with Al–CH₃, with zero-point terms added, r²SCAN+rVV10 was off by 0.27 eV on average (31% of their mean size), and too low in 2. On the same structures the error was 0.26 eV (30%) in HSE06-D3(BJ), 0.28 eV (33%) in rev-vdW-DF2, 0.48 eV (56%) in RPBE. Of 5 differences over 0.3 eV between those cases, r²SCAN+rVV10 had the right sign in 3, and was off by 0.45 eV (55%) on average. One reference was measured in supercritical CO₂, and one is our slope through two measured rates. No barrier of a metal precursor, or on a nitride, was checked. As a rough test of energies, one molecule's ligand exchanges in r²SCAN+rVV10 released this share of a whole cycle's measured heat, which includes the film's condensation: 72% for Al₂O₃.", "In 97 random steps of this kind, searched with one potential, a second search with twice the tries found a path more than 0.1 eV lower, or one with no barrier, in 16, where barriers averaged 0.9 eV. Three slower ones hadn't ended, and neither search can find a mechanism that wasn't among its routes.", "On our structures, mostly of non-metals, VASP's single points repeated 133 of r²SCAN+rVV10's barriers to 0.008 eV on average (1% of their mean size), and 159 reaction energies to 0.012 eV (1%). A finer k-mesh moved such values by under 0.01 eV on average (under 1%), and by 0.17 eV at most.", "Energies are electronic ones, extrapolated to no smearing, with no zero-point, thermal or entropy terms and no spin–orbit coupling. They hold for this slab and coverage, and the slab's size wasn't varied for this case."], "doubts": ["Some of these results are doubtful; see the notes after them."], "reacting_bonds": {"site_and_mechanism": "at the grafted Mn, with the acid's other oxygen binding", "bonds_to_form": ["H126–C113", "Mn112–O125"], "bonds_to_break": ["O123–H126"], "bonds_free_to_break_or_stay": ["Mn112–C113", "Mn112–C114", "Mn112–C115", "Mn112–C116", "Mn112–C117"]}, "outcome": "Two saddles were found on the path. The path's largest rise is from the path's end to the products apart.", "values": [{"quantity": "barrier", "definition": "The energy of saddle 2 less that of the adsorbed complex. It's the path's largest rise from a minimum to a later saddle. The path itself starts 0.25 eV above the latter, and no barrier between those two was calculated.", "eV": {"r²SCAN+rVV10": 0.41, "HSE06-D3(BJ)": 0.47, "rev-vdW-DF2": 0.35, "RPBE": 0.19, "ωB97M-V": 0.62}, "agreement": "The slab's 4 methods with dispersion span 0.27 eV, or 66% of r²SCAN+rVV10's value.", "zero_point_term_to_add_eV": {"r²SCAN+rVV10": -0.13}}, {"quantity": "saddle's energy from the gas", "definition": "The energy of saddle 2 less that of the reactants apart. It's negative where the saddle lies below the gas's level.", "eV": {"r²SCAN+rVV10": -0.64, "HSE06-D3(BJ)": -0.5, "rev-vdW-DF2": -0.55, "RPBE": -0.04, "ωB97M-V": -0.35}, "agreement": "The slab's 4 methods with dispersion agree on the sign, and span 0.29 eV, or 45% of r²SCAN+rVV10's value. RPBE, without dispersion, has the same sign as r²SCAN+rVV10.", "zero_point_term_to_add_eV": {"r²SCAN+rVV10": -0.1}}, {"quantity": "reverse barrier", "definition": "The energy of saddle 2 less that of the path's end. It's the largest such rise on the way back from the path's end.", "eV": {"r²SCAN+rVV10": 0.57, "HSE06-D3(BJ)": 0.6, "rev-vdW-DF2": 0.51, "RPBE": 0.52, "ωB97M-V": 0.84}, "agreement": "The slab's 4 methods with dispersion span 0.33 eV, or 58% of r²SCAN+rVV10's value.", "zero_point_term_to_add_eV": {"r²SCAN+rVV10": -0.12}}, {"quantity": "largest rise", "definition": "Each method's own largest rise from one state to a later one, between the reactants and the products, among the states that it calculated. In r²SCAN+rVV10 it's from the path's end to the products apart.", "eV": {"r²SCAN+rVV10": 0.73, "HSE06-D3(BJ)": 0.65, "rev-vdW-DF2": 0.61, "RPBE": 0.19, "ωB97M-V": 0.7}, "agreement": "The slab's 4 methods with dispersion span 0.12 eV, or 16% of r²SCAN+rVV10's value.", "zero_point_term_to_add_eV": {"r²SCAN+rVV10": -0.04}}, {"quantity": "adsorption energy", "definition": "The energy of the adsorbed complex less that of the reactants apart. It's negative where the gas binds, before it reacts. Only places near the reacting sites were searched.", "eV": {"r²SCAN+rVV10": -1.05, "HSE06-D3(BJ)": -0.97, "rev-vdW-DF2": -0.9, "RPBE": -0.23, "ωB97M-V": -0.96}, "agreement": "The slab's 4 methods with dispersion agree on the sign, and span 0.15 eV, or 14% of r²SCAN+rVV10's value. RPBE, without dispersion, has the same sign as r²SCAN+rVV10.", "zero_point_term_to_add_eV": {"r²SCAN+rVV10": 0.03}}, {"quantity": "reaction energy", "definition": "The energy of the products apart less that of the reactants apart. It's negative where the step releases energy. The surface after was relaxed from this path's end, and may not be in its lowest form.", "eV": {"r²SCAN+rVV10": -0.48, "HSE06-D3(BJ)": -0.45, "rev-vdW-DF2": -0.45, "RPBE": -0.55, "ωB97M-V": -0.49}, "agreement": "The slab's 4 methods with dispersion agree on the sign, and span 0.04 eV, or 8% of r²SCAN+rVV10's value. RPBE, without dispersion, has the same sign as r²SCAN+rVV10.", "zero_point_term_to_add_eV": {"r²SCAN+rVV10": -0.02}}, {"quantity": "reaction energy to the lowest product found", "definition": "The same equation's energy, to the lowest product of a separate search over sites and conformers, which a learned potential proposed and DFT relaxed. No path to that product was calculated. This case's series take this value. Its route or site, before it relaxed: at the grafted Mn, with the molecule's hydrogen going straight to the C₅H₅. In it Mn112 is bonded to O98, O123 and O105; O123 is bonded to C124 and Mn112.", "eV": {"r²SCAN+rVV10": -0.6, "HSE06-D3(BJ)": -0.57, "rev-vdW-DF2": -0.56, "RPBE": -0.62, "ωB97M-V": -0.55}, "agreement": "The slab's 4 methods with dispersion agree on the sign, and span 0.05 eV, or 8% of r²SCAN+rVV10's value. RPBE, without dispersion, has the same sign as r²SCAN+rVV10."}, {"quantity": "reaction energy before anything leaves", "definition": "The energy of the path's end less that of the reactants apart.", "eV": {"r²SCAN+rVV10": -1.21, "HSE06-D3(BJ)": -1.1, "rev-vdW-DF2": -1.06, "RPBE": -0.56, "ωB97M-V": -1.19}, "agreement": "The slab's 4 methods with dispersion agree on the sign, and span 0.15 eV, or 12% of r²SCAN+rVV10's value. RPBE, without dispersion, has the same sign as r²SCAN+rVV10.", "zero_point_term_to_add_eV": {"r²SCAN+rVV10": 0.02}}, {"quantity": "desorption energy of what leaves", "definition": "The energy of the products apart less that of the path's end. It includes the surface's relaxation afterwards, and no barrier to it was searched for.", "eV": {"r²SCAN+rVV10": 0.73, "HSE06-D3(BJ)": 0.65, "rev-vdW-DF2": 0.61, "RPBE": 0.0, "ωB97M-V": 0.7}, "agreement": "The slab's 4 methods with dispersion agree on the sign, and span 0.12 eV, or 16% of r²SCAN+rVV10's value.", "zero_point_term_to_add_eV": {"r²SCAN+rVV10": -0.04}}], "rate_constants": {"about": "log₁₀ of rates in s⁻¹ over one saddle at one site, by harmonic transition-state theory. Each takes its method's energies, and r²SCAN+rVV10's quantum vibrations of the atoms that the zero-point terms cover, with those under 50 cm⁻¹ raised to that. The spread is that of the methods with dispersion. It isn't the whole error, since tunnelling, other paths, anharmonic motion and the other atoms' entropy are left out. None is given where a barrier is too low for the theory, or from a molecule that the method binds by under 3kT. They haven't been checked against measurements, and aren't rates of growth or etching.", "tables": [{"of": "From the gas over saddle 2. It's for a free site and an ideal gas at 1 Torr, and holds while adsorbed molecules mostly desorb again. None is given where they would mostly fill the site. The products lie above this saddle, so the whole step can be far slower.", "rates": [{"celsius": 300, "log10_per_second": {"r²SCAN+rVV10": null, "HSE06-D3(BJ)": null, "rev-vdW-DF2": null, "RPBE": 1.7, "ωB97M-V": 4.4}}, {"celsius": 400, "log10_per_second": {"r²SCAN+rVV10": null, "HSE06-D3(BJ)": null, "rev-vdW-DF2": null, "RPBE": 1.6, "ωB97M-V": 3.9}}]}, {"of": "From the adsorbed complex over saddle 2. The molecule can desorb instead, so this doesn't rank gases by how readily they react. The products lie above this saddle, so the whole step can be far slower.", "rates": [{"celsius": 100, "log10_per_second": {"r²SCAN+rVV10": 8.9, "HSE06-D3(BJ)": 8.0, "rev-vdW-DF2": 9.7, "RPBE": 11.9, "ωB97M-V": 6.1}, "spread_in_decades": 3.6}, {"celsius": 200, "log10_per_second": {"r²SCAN+rVV10": 9.8, "HSE06-D3(BJ)": 9.1, "rev-vdW-DF2": 10.4, "RPBE": null, "ωB97M-V": 7.6}, "spread_in_decades": 2.8}, {"celsius": 300, "log10_per_second": {"r²SCAN+rVV10": 10.4, "HSE06-D3(BJ)": 9.8, "rev-vdW-DF2": 10.9, "RPBE": null, "ωB97M-V": 8.5}, "spread_in_decades": 2.4}, {"celsius": 400, "log10_per_second": {"r²SCAN+rVV10": 10.8, "HSE06-D3(BJ)": 10.3, "rev-vdW-DF2": 11.2, "RPBE": null, "ωB97M-V": 9.2}, "spread_in_decades": 2.0}]}, {"of": "Backwards from the path's end over saddle 2. The molecule can desorb instead, so this doesn't rank gases by how readily they react.", "rates": [{"celsius": 100, "log10_per_second": {"r²SCAN+rVV10": 6.3, "HSE06-D3(BJ)": 5.8, "rev-vdW-DF2": 7.2, "RPBE": null, "ωB97M-V": 2.6}, "spread_in_decades": 4.6}, {"celsius": 200, "log10_per_second": {"r²SCAN+rVV10": 7.6, "HSE06-D3(BJ)": 7.2, "rev-vdW-DF2": 8.3, "RPBE": null, "ωB97M-V": 4.7}, "spread_in_decades": 3.6}, {"celsius": 300, "log10_per_second": {"r²SCAN+rVV10": 8.4, "HSE06-D3(BJ)": 8.2, "rev-vdW-DF2": 9.0, "RPBE": null, "ωB97M-V": 6.0}, "spread_in_decades": 3.0}, {"celsius": 400, "log10_per_second": {"r²SCAN+rVV10": 9.0, "HSE06-D3(BJ)": 8.8, "rev-vdW-DF2": 9.5, "RPBE": null, "ωB97M-V": 7.0}, "spread_in_decades": 2.5}]}]}, "notes": ["The path was built on another form of the surface, to which the potential relaxed it. In DFT that lies 0.06 eV above the prepared one, whose place it takes as the reference.", "The search met a form of the surface 0.06 eV below the one that it began from, and energies count from the lower. A state that doesn't share that form may be too high by about as much."], "states": {"about": "All of these are r²SCAN+rVV10's, unless a key names another method. An atom's number is its place in the cell, and a bonded neighbour is any atom within about 1.3 times the sum of the covalent radii, which at a saddle can be a mere contact. Energies count from the surface before the step, with any arriving gas far away. An imaginary wavenumber is from DFT's curvature along a direction that the optimiser's model gave, so its size is a lower limit. Stiff vibrations are the harmonic ones above 1300 cm⁻¹, of the atoms around the reacting bonds alone. Atoms' moments are Hirshfeld's. A slab's gap and edges are those of the whole thin slab at its k-points, surface states and underside included, so they aren't the material's own. Where a molecule has no bound empty level, its LUMO is a state of its box. The dipole is the whole cell's, and is positive where its positive end is on top.", "in_order": [{"state": "the surface before the step", "is": "a minimum", "lengths_Å": {"Mn112–C113": 2.34, "Mn112–C114": 2.38, "Mn112–C115": 2.39, "Mn112–C116": 2.35, "Mn112–C117": 2.32}, "bonded_neighbours_Å": {"Mn112": "O98 1.94, O104 2.31, C117 2.32, C113 2.34, C116 2.35, C114 2.38, C115 2.39", "C113": "H118 1.08, C117 1.42, C114 1.42, Mn112 2.34", "C114": "H119 1.08, C115 1.41, C113 1.42, Mn112 2.38", "C115": "H120 1.08, C114 1.41, C116 1.42, Mn112 2.39", "C116": "H121 1.08, C115 1.42, C117 1.42, Mn112 2.35", "C117": "H122 1.08, C113 1.42, C116 1.42, Mn112 2.32"}, "bader_charges_e": {"Mn112": 1.38, "C113": -0.17, "C114": -0.15, "C115": -0.13, "C116": -0.15, "C117": -0.17}, "moments_muB": {"cell": 5.0, "Mn112": 4.52}, "gap_eV": {"r²SCAN+rVV10": 2.44, "HSE06-D3(BJ)": 3.85}, "band_edges_from_the_vacuum_eV": {"r²SCAN+rVV10": {"highest_filled": -4.72, "lowest_empty": -2.28}, "HSE06-D3(BJ)": {"highest_filled": -5.48, "lowest_empty": -1.64}}, "dipole_e_Å": -0.01}, {"state": "the arriving gas", "is": "a molecule of CH₂O₂", "lengths_Å": {"O123–H126": 0.97}, "stiff_vibrations_per_cm": [1303, 1405, 1809, 3031, 3708], "bonded_neighbours_Å": {"O123": "H126 0.97, C124 1.34", "O125": "C124 1.20", "H126": "O123 0.97"}, "bader_charges_e": {"O123": -1.15, "O125": -1.21, "H126": 0.59}, "homo_lumo_gap_eV": {"r²SCAN+rVV10": 6.06, "HSE06-D3(BJ)": 7.47}}, {"state": "the adsorbed complex", "is": "a minimum off the path, the lowest that was found with the gas whole, which may lie at another site", "energy_eV": -1.05, "lengths_Å": {"O123–H126": 1.05, "H126–O98": 1.47, "O125–H103": 1.69}, "bonded_neighbours_Å": {"O98": "Si74 1.60, Mn112 2.00", "H103": "O100 0.98", "O123": "H126 1.05, C124 1.29", "O125": "C124 1.23", "H126": "O123 1.05"}, "bader_charges_e": {"O98": -1.56, "H103": 0.65, "O123": -1.23, "O125": -1.27, "H126": 0.66, "sum over the atoms from the gas": -0.03}, "moments_muB": {"cell": 5.0, "Mn112": 4.52}, "gap_eV": {"r²SCAN+rVV10": 2.75, "HSE06-D3(BJ)": 4.06}, "dipole_e_Å": -0.12}, {"state": "the path's start", "is": "a minimum", "energy_eV": -0.8, "lengths_Å": {"H126–C113": 3.25, "Mn112–O125": 2.28, "O123–H126": 0.99, "Mn112–C113": 2.35, "Mn112–C114": 2.37, "Mn112–C115": 2.42, "Mn112–C116": 2.41, "Mn112–C117": 2.37}}, {"state": "saddle 1", "is": "a saddle", "energy_eV": -0.75, "lengths_Å": {"H126–C113": 2.52, "Mn112–O125": 2.26, "O123–H126": 0.98, "Mn112–C113": 2.54, "Mn112–C114": 2.43, "Mn112–C115": 2.33, "Mn112–C116": 2.36, "Mn112–C117": 2.5}, "angles_deg": {"O123–H126–C113": 141, "Mn112–C113–H126": 70, "C113–Mn112–O125": 90, "C114–Mn112–O125": 92, "C115–Mn112–O125": 123, "C116–Mn112–O125": 145, "C117–Mn112–O125": 118}, "imaginary_wavenumber_per_cm": 69, "bonded_neighbours_Å": {"Mn112": "O98 1.93, O125 2.26, C115 2.33, C116 2.36, C114 2.43", "C113": "H118 1.08, C117 1.42, C114 1.42", "C114": "H119 1.08, C115 1.42, C113 1.42, Mn112 2.43", "C115": "H120 1.08, C114 1.42, C116 1.42, Mn112 2.33", "C116": "H121 1.08, C117 1.42, C115 1.42, Mn112 2.36", "C117": "H122 1.08, C116 1.42, C113 1.42", "O123": "H126 0.98, C124 1.31", "O125": "C124 1.22, Mn112 2.26", "H126": "O123 0.98"}, "bader_charges_e": {"Mn112": 1.43, "C113": -0.17, "C114": -0.15, "C115": -0.16, "C116": -0.15, "C117": -0.14, "O123": -1.17, "O125": -1.26, "H126": 0.62}, "moments_muB": {"cell": 5.0, "Mn112": 4.48, "O98": 0.11}, "gap_eV": {"r²SCAN+rVV10": 1.87, "HSE06-D3(BJ)": 3.17}, "dipole_e_Å": 0.15}, {"state": "intermediate 1", "is": "a minimum", "energy_eV": -0.82, "lengths_Å": {"H126–C113": 1.95, "Mn112–O125": 2.18, "O123–H126": 1.01, "Mn112–C113": 3.07, "Mn112–C114": 2.79, "Mn112–C115": 2.27, "Mn112–C116": 2.28, "Mn112–C117": 2.8}}, {"state": "saddle 2", "is": "a saddle", "energy_eV": -0.64, "lengths_Å": {"H126–C113": 1.4, "Mn112–O125": 2.08, "O123–H126": 1.25, "Mn112–C113": 3.07, "Mn112–C114": 2.83, "Mn112–C115": 2.33, "Mn112–C116": 2.33, "Mn112–C117": 2.82}, "angles_deg": {"O123–H126–C113": 170, "Mn112–C113–H126": 67, "C113–Mn112–O125": 84, "C114–Mn112–O125": 86, "C115–Mn112–O125": 113, "C116–Mn112–O125": 132, "C117–Mn112–O125": 107}, "imaginary_wavenumber_per_cm": 1003, "bonded_neighbours_Å": {"Mn112": "O98 1.91, O125 2.08, O104 2.22, C116 2.33, C115 2.33", "C113": "H118 1.09, H126 1.40, C117 1.44, C114 1.44", "C114": "H119 1.08, C115 1.39, C113 1.44", "C115": "H120 1.08, C114 1.39, C116 1.45, Mn112 2.33", "C116": "H121 1.08, C117 1.39, C115 1.45, Mn112 2.33", "C117": "H122 1.08, C116 1.39, C113 1.44", "O123": "H126 1.25, C124 1.26", "O125": "C124 1.26, Mn112 2.08", "H126": "O123 1.25, C113 1.40"}, "bader_charges_e": {"Mn112": 1.47, "C113": -0.2, "C114": -0.07, "C115": -0.17, "C116": -0.18, "C117": -0.08, "O123": -1.19, "O125": -1.29, "H126": 0.45}, "moments_muB": {"cell": 5.0, "Mn112": 4.49, "O98": 0.12}, "gap_eV": {"r²SCAN+rVV10": 3.34, "HSE06-D3(BJ)": 4.73}, "dipole_e_Å": 0.29}, {"state": "the path's end", "is": "a minimum", "energy_eV": -1.21, "lengths_Å": {"H126–C113": 1.09, "Mn112–O125": 2.15, "O123–H126": 2.4, "Mn112–C113": 3.32, "Mn112–C114": 3.05, "Mn112–C115": 2.53, "Mn112–C116": 2.41, "Mn112–C117": 2.89}, "bonded_neighbours_Å": {"Mn112": "O98 1.91, O125 2.15, O104 2.23, O123 2.31, C116 2.41", "C113": "H126 1.09, H118 1.10, C117 1.49, C114 1.49", "C114": "H119 1.08, C115 1.35, C113 1.49", "C115": "H120 1.08, C114 1.35, C116 1.47", "C116": "H121 1.08, C117 1.36, C115 1.47, Mn112 2.41", "C117": "H122 1.08, C116 1.36, C113 1.49", "O123": "C124 1.25, Mn112 2.31", "O125": "C124 1.27, Mn112 2.15", "H126": "C113 1.09"}, "bader_charges_e": {"Mn112": 1.51, "C113": 0.01, "C114": -0.05, "C115": -0.11, "C116": -0.14, "C117": -0.05, "O123": -1.28, "O125": -1.28, "H126": 0.07}, "moments_muB": {"cell": 5.0, "Mn112": 4.51, "O98": 0.11}, "gap_eV": {"r²SCAN+rVV10": 2.65, "HSE06-D3(BJ)": 4.19}, "dipole_e_Å": 0.65, "other_bonds_since_the_reactants": "Mn112–O123 formed"}, {"state": "the surface after the step", "is": "a minimum", "lengths_Å": {"Mn112–O125": 2.17}, "stiff_vibrations_per_cm": [1335, 1387, 1573, 3038], "bonded_neighbours_Å": {"Mn112": "O98 1.88, O123 2.10, O125 2.17, O104 2.20, C124 2.45", "O123": "C124 1.26, Mn112 2.10", "O125": "C124 1.27, Mn112 2.17"}, "bader_charges_e": {"Mn112": 1.5, "O123": -1.25, "O125": -1.28}, "moments_muB": {"cell": 5.0, "Mn112": 4.62, "O98": 0.11}, "gap_eV": {"r²SCAN+rVV10": 3.85, "HSE06-D3(BJ)": 5.52}, "band_edges_from_the_vacuum_eV": {"r²SCAN+rVV10": {"highest_filled": -5.84, "lowest_empty": -1.99}, "HSE06-D3(BJ)": {"highest_filled": -7.0, "lowest_empty": -1.48}}, "dipole_e_Å": 0.08, "other_bonds_since_the_reactants": "Mn112–O123 formed"}, {"state": "the leaving gas", "is": "a molecule of C₅H₆", "lengths_Å": {"H126–C113": 1.1}, "bonded_neighbours_Å": {"C113": "H126 1.10, H118 1.10, C117 1.49, C114 1.50", "C114": "H119 1.08, C115 1.35, C113 1.50", "C115": "H120 1.08, C114 1.35, C116 1.46", "C116": "H121 1.08, C117 1.35, C115 1.46", "C117": "H122 1.08, C116 1.35, C113 1.49", "H126": "C113 1.10"}, "bader_charges_e": {"C113": 0.02, "C114": -0.05, "C115": -0.04, "C116": -0.04, "C117": -0.05, "H126": 0.03}, "homo_lumo_gap_eV": {"r²SCAN+rVV10": 4.15, "HSE06-D3(BJ)": 5.0}}]}, "structures": {"about": "Positions in Å of the reacting groups and the atoms that hold them, with the vacuum along +z. The slab is periodic in its plane, so two bonded atoms may be printed a cell apart. The minima and saddles are r²SCAN+rVV10's.", "the path's start": "O98 1.34 11.34 13.82; O104 4.84 11.52 14.17; Mn112 2.46 11.11 15.35; C113 3.38 10.65 17.46; C114 1.97 10.51 17.58; C115 1.57 9.40 16.80; C116 2.72 8.86 16.18; C117 3.84 9.63 16.58; H118 3.99 11.38 17.97; H119 1.32 11.13 18.19; H120 0.55 9.05 16.67; H121 2.74 8.02 15.51; H122 4.87 9.43 16.32; O123 5.04 13.49 16.00; C124 3.82 13.95 16.01; O125 2.83 13.35 15.60; H126 5.06 12.63 15.50; H127 3.75 14.96 16.44", "saddle 1": "O98 1.43 11.32 13.87; O104 4.77 11.54 14.14; Mn112 2.74 11.23 15.28; C113 4.01 10.98 17.47; C114 2.61 11.00 17.69; C115 2.04 9.88 17.04; C116 3.09 9.18 16.39; C117 4.30 9.85 16.67; H118 4.73 11.65 17.92; H119 2.07 11.73 18.28; H120 0.99 9.61 17.03; H121 2.99 8.27 15.81; H122 5.28 9.54 16.35; O123 5.03 13.81 16.03; C124 3.85 14.22 15.64; O125 2.90 13.48 15.44; H126 5.02 12.83 16.10; H127 3.80 15.30 15.52", "saddle 2": "O98 1.39 11.25 13.87; O104 4.76 11.64 14.17; Mn112 2.79 11.43 15.17; C113 4.12 11.18 17.92; C114 2.69 11.06 17.98; C115 2.28 10.13 17.04; C116 3.46 9.58 16.41; C117 4.57 10.19 16.97; H118 4.72 11.47 18.79; H119 2.03 11.65 18.61; H120 1.26 9.81 16.85; H121 3.48 8.78 15.68; H122 5.60 9.98 16.74; O123 4.56 13.61 17.01; C124 3.72 14.10 16.21; O125 2.83 13.47 15.59; H126 4.33 12.43 17.34; H127 3.78 15.19 16.06", "the path's end": "O98 1.48 11.23 13.87; O104 4.81 11.68 14.21; Mn112 2.83 11.45 15.21; C113 3.43 9.74 17.99; C114 1.99 10.10 17.80; C115 1.59 9.72 16.57; C116 2.73 9.13 15.86; C117 3.82 9.17 16.67; H118 3.53 8.98 18.78; H119 1.37 10.56 18.56; H120 0.59 9.81 16.15; H121 2.69 8.69 14.87; H122 4.80 8.79 16.43; O123 4.17 12.46 16.80; C124 3.51 13.50 16.58; O125 2.53 13.50 15.78; H126 4.05 10.59 18.30; H127 3.78 14.43 17.09"}, "notes_on_the_results": {"doubts": ["As the surface before the step was relaxed, Mn112–C113 formed, so it may differ from its description."]}, "run_times": ["search for the lowest product with the learned potential PET-MAD and D3(BJ), 2 runs (127 to 133 atoms): 501 to 620 s each on 16 vCPUs (AMD EPYC).", "first guesses at the step's saddles with the learned potential PET-MAD and D3(BJ), 3 runs (127 to 133 atoms): 417 to 484 s each on 16 vCPUs (AMD EPYC, Intel Xeon).", "relaxations with a learned potential, and not DFT, 4 runs (116 to 127 atoms): 35 to 43 s each on one shared H100.", "checks of the proposed structures with the learned potential PET-MAD and D3(BJ), 4 runs (127 to 133 atoms): 78 to 646 s each on 8 vCPUs (AMD EPYC, Intel Xeon).", "r²SCAN+rVV10 relaxation in our DFT code, with the learned potential PET-MAD choosing the steps, 31 runs (112 to 127 atoms): 32 to 1,402 s each on 16 vCPUs (AMD EPYC, Intel Xeon).", "r²SCAN+rVV10 single point in our DFT code, with a search for lower electronic states, 36 runs (112 to 127 atoms): 43 to 700 s each on 16 vCPUs (AMD EPYC, AMD EPYC 9755, Intel Xeon, Intel Xeon 6975P-C).", "r²SCAN+rVV10 relaxation of a molecule in our DFT code, with the learned potential PET-MAD choosing the steps (21 atoms): 419 s on 16 vCPUs (AMD EPYC).", "r²SCAN+rVV10 single point of a molecule in our DFT code, with a search for lower electronic states (21 atoms): 56 s on 16 vCPUs (AMD EPYC).", "search for the step's paths with the learned potential PET-MAD and D3(BJ), 2 runs (127 atoms): 5,794 to 8,594 s each on 16 vCPUs (AMD EPYC).", "searches for saddles and their ends with a learned potential, and not DFT, 6 runs (127 atoms): 29 to 475 s each on one shared H100.", "turning groups about their bonds, with no energies, 2 runs: 2 to 3 s each on 4 vCPUs (AMD EPYC).", "r²SCAN+rVV10 relaxation of a molecule in our DFT code, with the learned potential PET-MAD choosing the steps, 4 runs (5 to 11 atoms): 24 to 38 s each on 8 vCPUs (AMD EPYC, Intel Xeon).", "r²SCAN+rVV10 single point of a molecule in our DFT code, with a search for lower electronic states, 4 runs (5 to 11 atoms): 16 to 71 s each on 8 vCPUs (AMD EPYC, AMD EPYC 9755, Intel Xeon).", "r²SCAN+rVV10 search for saddles and their ends in our DFT code, with the learned potential PET-MAD choosing the steps, 4 runs (127 atoms): 1,686 to 23,370 s each on 16 vCPUs (AMD EPYC, Intel Xeon).", "rev-vdW-DF2 single point in our DFT code, with a search for lower electronic states, 5 runs (116 to 127 atoms): 60 to 399 s each on 16 vCPUs (AMD EPYC, Intel Xeon).", "RPBE single point in our DFT code, with a search for lower electronic states, 5 runs (116 to 127 atoms): 51 to 84 s each on 16 vCPUs (AMD EPYC, Intel Xeon).", "HSE06-D3(BJ) single point in our DFT code, with a search for lower electronic states, 5 runs (116 to 127 atoms): 17 to 25 s each on one H100.", "ωB97M-V single point in our DFT code, with a search for lower electronic states, 5 runs (116 to 127 atoms): 37 to 54 s each on one H100.", "rev-vdW-DF2 single point of a molecule in our DFT code, with a search for lower electronic states, 3 runs (5 to 11 atoms): 10 to 29 s each on 8 vCPUs (AMD EPYC, Intel Xeon).", "RPBE single point of a molecule in our DFT code, with a search for lower electronic states, 3 runs (5 to 11 atoms): 7 to 15 s each on 8 vCPUs (AMD EPYC, Intel Xeon).", "HSE06-D3(BJ) single point of a molecule in our DFT code, with a search for lower electronic states, 3 runs (5 to 11 atoms): 16 to 35 s each on 8 vCPUs (AMD EPYC, Intel Xeon).", "ωB97M-V single point of a molecule in our DFT code, with a search for lower electronic states, 3 runs (5 to 11 atoms): 42 to 94 s each on 8 vCPUs (AMD EPYC, Intel Xeon).", "r²SCAN+rVV10 force constants by finite differences in our DFT code, 9 runs (116 to 127 atoms): 821 to 3,622 s each on 16 vCPUs (AMD EPYC, Intel Xeon).", "r²SCAN+rVV10 force constants by finite differences in our DFT code, 3 runs (5 to 11 atoms): 65 to 275 s each on 8 vCPUs (AMD EPYC, AMD EPYC 9755).", "rev-vdW-DF2 single points on 5 structures in our DFT code, with a search for lower electronic states (127 atoms): 1,064 s on 16 vCPUs (Intel Xeon).", "RPBE single points on 5 structures in our DFT code, with a search for lower electronic states (127 atoms): 853 s on 16 vCPUs (Intel Xeon).", "HSE06-D3(BJ) single points on 5 structures in our DFT code, with a search for lower electronic states (127 atoms): 86 s on one H100.", "ωB97M-V single points on 5 structures in our DFT code, with a search for lower electronic states (127 atoms): 230 s on one H100."]}